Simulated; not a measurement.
{"formula": "BaAg2O2", "space_group": "I4_1/amd", "property": "electric field gradients and quadrupole couplings", "method": {"name": "r²SCAN", "program": "dft", "known_error": "In our tests on 74 crystals, 83 quadrupole couplings of various elements lay typically 10% from the measured ones, and within 25% four times in five, though small ones can be far off."}, "notes": ["The gradients are for atoms at rest. Vzz is the tensor's principal value of largest size. A coupling is the size of eQVzz/h, for the isotope's tabulated quadrupole moment Q (Stone, IAEA, INDC(NDS)-0833, 2021).", "The remaining notes are on the crystal's structure and ground state.", "r²SCAN puts Cu's and Ag's filled d levels too high, so such a compound's gap is typically 0.8 to 1.5 eV too narrow, and can close."], "structure": {"origin_choice": 2, "cell": {"a": 5.856, "c": 10.812}, "sites": [["Ag", "8c", 0, 0, 1], ["Ba", "4b", 0, 0.25, 0.375], ["O", "8e", 0, 0.25, 0.1363]], "relaxed_in": "r²SCAN", "starting_structure": "a calculated one from the Open Quantum Materials Database"}, "values": {"sites": {"Ag": {"Vzz_1e21_V_per_m2": -21.6, "asymmetry": 0.47}, "Ba": {"Vzz_1e21_V_per_m2": -13.8, "asymmetry": 0.0, "isotope": "137Ba", "quadrupole_coupling_size_MHz": 78.8, "highest_NQR_line_MHz": 39.4}, "O": {"Vzz_1e21_V_per_m2": -6.05, "asymmetry": 0.01, "Vzz_axis": "at right angles to c", "isotope": "17O", "quadrupole_coupling_size_MHz": 3.74, "highest_NQR_line_MHz": 1.12}}}, "ground_state": {"method": "r²SCAN", "program": "dft", "energy_above_hull_meV_per_atom": 17, "magnetic_order": "none"}, "notes_on_the_results": {"notes": ["Among the atoms of O, Vzz lies along 2 different directions.", "By Löwdin's projections, O's p orbital along the axis of Vzz holds 1.76 electrons, and the two across it 1.64 each on average. These counts move charge from anions to cations, so they compare only between sites with like neighbours, and to about 0.03 electron. In our tests an imbalance of under 0.2 electron followed the gradient poorly.", "The remaining notes are on the crystal's structure and ground state.", "The crystal's relaxation began in space group C2/c with 10 atoms in the primitive cell, and ended within 0.03 Å of the higher symmetry of space group I4_1/amd."]}, "run_times": {"this_property": ["r²SCAN single point with electric field gradients (10 atoms, 200 k-points): 15 s on 4 vCPUs (AMD EPYC).", "r²SCAN single point (10 atoms, 200 k-points): 20 s on 4 vCPUs (AMD EPYC).", "Together these used 2.3 vCPU-minutes."]}}